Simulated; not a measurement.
{"formula": "ZrNb5Ru6", "space_group": "P2/m", "property": "orbital make-up of the electronic states", "method": {"name": "r²SCAN, with Löwdin's projections of the states", "program": "our DFT code", "known_error": "In our tests on 61 crystals, our DFT code and VASP agreed within 0.05 eV on a centre and 1 point on a share nine times in ten, but another choice of orbitals often changes a share by 10 to 60% of itself, and typically moves a centre by 0.1 eV, or by 0.3 for an early metal's d and 0.7 for a metal's p."}, "notes": ["Our DFT code projects the states on free atoms' orbitals, made orthogonal by Löwdin's method, and our own script averages over energy, so counts and shares are approximate.", "A shell's centre is the mean energy of the middle 80% of its filled states, over all its element's atoms, and its marks are the means around their 10% and 90% points. Its count includes its share of the bonds, so a formally empty shell has one too.", "Energies are from the Fermi level, and states are counted down to −12 eV, or −17 for Zr 4d and Nb 4d. A shell may have gaps between its marks, so its centre is a mean and needn't be a level. Weight in a distant band can pull a mark far out, and the centre too.", "Densities of states are of both spins, and are converged to about 5%, except beside narrow peaks and in dips. Those at the Fermi level are averaged over about 0.1 eV, so beside a steep edge they take in its tail.", "The rest of the states lies in shells that aren't named, such as most elements' outer s, or in no orbital, as between the atoms. Most metals' empty p shells aren't projected on, so their neighbours' counts and shares take in part of that weight."], "caution": "The crystal's structure or ground state is in some doubt; see the notes after the results.", "structure": {"cell": {"a": 4.513, "b": 6.209, "c": 7.058, "beta": 103.7}, "sites": [["Zr", "1a", 0, 0, 0], ["Nb", "1b", 0, 0.5, 0], ["Nb", "2m", 0.3596, 0, 0.6506], ["Nb", "2n", 0.3596, 0.5, 0.6525], ["Ru", "2j", 0.5, 0.2559, 0], ["Ru", "4o", 0.1224, 0.2533, 0.3166]], "relaxed_in": "r²SCAN", "starting_structure": "a calculated one from the Alexandria database"}, "values": {"filled_shells": {"Zr 4d": {"electrons_per_atom": 2.9, "centre_eV": -3.15, "lower_mark_eV": -4.9, "upper_mark_eV": -1.1}, "Nb 4d": {"electrons_per_atom": 4.0, "centre_eV": -2.89, "lower_mark_eV": -4.8, "upper_mark_eV": -0.5}, "Ru 4d": {"electrons_per_atom": 7.3, "centre_eV": -2.91, "lower_mark_eV": -4.6, "upper_mark_eV": -1.1}}, "states_at_the_fermi_level_per_eV_per_atom": 0.58, "mean_states_per_eV_per_atom_in_ranges_from_the_fermi_level": {"−1.5 to 0 eV": 0.73, "−0.3 to 0 eV": 0.76, "0 to 0.3 eV": 0.43, "0 to 1.5 eV": 0.98}, "shares_at_the_fermi_level_percent": {"Nb 4d": 48, "Ru 4d": 36, "Zr 4d": 3, "the rest": 13}, "states_at_the_fermi_level_per_eV_per_atom_of_its_element": {"Zr 4d": 0.21, "Nb 4d": 0.67, "Ru 4d": 0.42}}, "ground_state": {"method": "r²SCAN", "program": "our DFT code", "energy_above_hull_meV_per_atom": 47, "magnetic_order": "antiferromagnetic"}, "notes_on_the_results": {"notes": ["Within 1.5 eV of the Fermi level the density of states, per eV and atom and averaged over about 0.1 eV, is highest (1.56) at the upper end of that range. Within 1.5 eV of the Fermi level it is lowest (0.41) at +0.20 eV.", "The remaining notes are on the crystal's structure and ground state.", "DFT often gives a metal weak moments that the real one lacks, so this one's may not be real."]}, "run_times": {"this_property": ["Our DFT code, r²SCAN single point with density of states (24 atoms, 120 k-points, 880-point k-mesh for the density of states, spin-polarised): 6.1 min on 16 vCPUs (Intel Xeon)."]}}